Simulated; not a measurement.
{"formula": "LiInF4", "space_group": "Pbcn", "property": "lattice thermal conductivity", "of": {"temperature_K": 300}, "method": {"name": "the phonons' Boltzmann equation with three-phonon, four-phonon and isotope scattering, and wave-like tunnelling between branches, on forces from r²SCAN", "program": "The DFT code, phono3py 4.13 and FourPhonon 1.3, with our own scripts for the force constants", "known_error": "In our test of r²SCAN near 300 K on 44 crystals that are bonded in three dimensions, it lay typically 13% above single crystals' measured values and 50% above polycrystals', and one in ten was off by a factor of 2."}, "notes": ["The conductivity is a mean over directions, for the perfect lattice as it is at 0 K, whether or not that survives to this temperature.", "The force constants were fitted to the forces in 58 randomly displaced supercells, with Born charges found by perturbation theory with r²SCAN.", "The strongest bonds set the cubic forces' share, which says little of a loosely held atom.", "The carriers' medians are weighted by the heat that each mode carries, and that of the free path needn't be the product of the other two. These medians follow whichever modes still carry the heat, so more scattering can raise them.", "The carriers' speed along a direction is only its part that way, and the figures that name no direction are of the mean.", "Branches are counted from the lowest at each wavevector.", "The phonons' mesh has 243 wavevectors, and a listed mode's share of the heat is that of all its equivalent wavevectors together. The modes nearest Γ also stand for the longer waves that the mesh misses, so their shares, and those of the lowest frequencies, depend on the mesh.", "Tunnelling between branches is in the conductivity, and is left out of the shares of the heat and of the medians.", "An element's sites are numbered in the order in which the structure lists them.", "Wavevectors q are in the reciprocal axes of the conventional cell.", "The remaining notes are on the crystal's structure and ground state.", "The gap of a halide in r²SCAN is typically 25 to 35% too narrow, by our tests."], "structure": {"cell": {"a": 4.759, "b": 11.683, "c": 4.977}, "sites": [["Li", "4c", 0, 0.0551, 0.25], ["In", "4c", 0, 0.3322, 0.25], ["F", "8d", 0.2273, 0.1916, 0.0833], ["F", "8d", 0.2362, 0.0561, 0.5676]], "relaxed_in": "r²SCAN", "starting_structure": "a measured one from the Crystallography Open Database"}, "values": {"conductivity_W_per_m_K": 3.2, "conductivity_by_axis_W_per_m_K": {"a": 4.3, "b": 1.8, "c": 3.6}, "isotopically_pure_conductivity_W_per_m_K": 3.2, "conductivity_in_100_nm_grains_W_per_m_K": 2.7, "conductivity_by_axis_within_one_100_nm_grain_W_per_m_K": {"a": 3.5, "b": 1.5, "c": 3.0}, "frequency_below_which_heat_is_carried_in_100_nm_grains_cm-1": {"50%": 70, "90%": 201}, "percent_of_heat_by_the_lowest_three_branches_in_100_nm_grains": 53, "lattice_thermal_diffusivity_mm2_per_s": 1.1, "isochoric_heat_capacity_MJ_per_m3_K": 3.0, "heat_carriers": {"median_free_path_nm": 16, "median_speed_km_per_s": 2.3, "median_lifetime_ps": 6.4, "percent_of_heat_capacity_that_carries_half_the_heat": 1.2}, "heat_carriers_along_the_best_direction": {"median_speed_km_per_s": 2.0, "median_lifetime_ps": 5.8, "percent_of_heat_capacity_that_carries_half_the_heat": 0.72}, "heat_carriers_along_the_worst_direction": {"median_speed_km_per_s": 1.7, "median_lifetime_ps": 8.5, "percent_of_heat_capacity_that_carries_half_the_heat": 0.26}, "frequency_below_which_heat_is_carried_cm-1": {"50%": 62, "90%": 182}, "percent_of_heat_by_frequency_cm-1": {"0 to 50": 39, "50 to 75": 24, "75 to 100": 12, "100 to 125": 5, "125 to 150": 6, "150 to 175": 4, "175 to 200": 3, "200 to 225": 2, "225 to 250": 1, "over 250": 4}, "percent_of_heat_by_branch": {"1": 24, "2": 19, "3": 18, "4": 6, "5": 7, "6": 2, "7 to 72": 24}, "modes_that_carry_the_most_heat": [{"branch": 3, "at": "q = (1/9, 0, 0)", "equivalent_wavevectors": 2, "frequency_cm-1": 40, "speed_km_per_s": 4.9, "lifetime_ps": 21, "percent_of_heat": 3.8}, {"branch": 3, "at": "q = (0, 0, 1/9)", "equivalent_wavevectors": 2, "frequency_cm-1": 37, "speed_km_per_s": 4.7, "lifetime_ps": 19, "percent_of_heat": 2.9}, {"branch": 1, "at": "q = (1/9, 0, 1/9)", "equivalent_wavevectors": 4, "frequency_cm-1": 26, "speed_km_per_s": 2.4, "lifetime_ps": 38, "percent_of_heat": 2.8}, {"branch": 3, "at": "q = (0, 1/3, 0)", "equivalent_wavevectors": 2, "frequency_cm-1": 43, "speed_km_per_s": 4.2, "lifetime_ps": 14, "percent_of_heat": 2.5}, {"branch": 1, "at": "q = (0, 1/3, 1/9)", "equivalent_wavevectors": 4, "frequency_cm-1": 32, "speed_km_per_s": 2.5, "lifetime_ps": 22, "percent_of_heat": 2.1}, {"branch": 3, "at": "q = (1/9, 0, 1/9)", "equivalent_wavevectors": 4, "frequency_cm-1": 60, "speed_km_per_s": 4.9, "lifetime_ps": 6.8, "percent_of_heat": 2.1}, {"branch": 1, "at": "q = (1/9, 1/3, 0)", "equivalent_wavevectors": 4, "frequency_cm-1": 29, "speed_km_per_s": 2.3, "lifetime_ps": 25, "percent_of_heat": 2.0}, {"branch": 2, "at": "q = (0, 0, 1/9)", "equivalent_wavevectors": 2, "frequency_cm-1": 27, "speed_km_per_s": 3.6, "lifetime_ps": 22, "percent_of_heat": 2.0}], "heat_capacity_weighted_anharmonic_linewidth_percent_of_frequency": 3.5, "cubic_forces_at_classical_thermal_displacements_percent_of_harmonic": 22, "four_phonon_percent_of_heat_carrying_phonons_scattering": 9, "tunnelling_percent_of_conductivity": 15}, "ground_state": {"method": "r²SCAN", "program": "dft", "energy_above_hull_meV_per_atom": 0, "magnetic_order": "none"}, "notes_on_the_results": {"notes": ["The conductivity would be 9% higher without four-phonon scattering, and unchanged in the relaxation-time approximation.", "Our own correction for the longest sound waves, which phono3py's mesh samples poorly, gives 11% of the conductivity.", "The grains' walls are taken to scatter every phonon. The conductivity in grains includes 0.48 W/(m K) of tunnelling, which was calculated again with the walls' scattering added to the modes' widths. The values by axis within one grain include tunnelling.", "Tunnelling isn't calculated again for the mean values without four-phonon scattering and with one isotope of each element, but is held at 0.48 W/(m K).", "By the fitted force constants, the lowest optical mode at Γ is 61 cm⁻¹, moving the atoms mostly along c, with 74% of its kinetic energy on In and 26% on F (21% on F1); and the lowest mode of the waves that double the cell, at q = (0, 1/2, 0), is 30 cm⁻¹, with 65% of its kinetic energy on In and 33% on F (19% on F1 and 14% on F2). Under 40 cm⁻¹ the fit can be off by tens of cm⁻¹, and can hide a weak instability. A mode can be low because its atoms are heavy, so these shares needn't show which atom is held most loosely.", "A separate calculation of its harmonic spectrum, by frozen waves, found no imaginary mode at its own wavevectors."]}, "run_times": {"this_property": ["Drawing of randomly displaced supercells: 2 s on 4 vCPUs (AMD EPYC).", "r²SCAN single point, 46 runs: from 8 s (120 atoms, 2 k-points) to 20 s (120 atoms, 2×2×2 k-mesh) on 16 vCPUs (AMD EPYC), summing to 8.4 min.", "r²SCAN single point, 16 runs: from 15 s to 22 s (both of those: 72 atoms, 4 k-points) on 4 vCPUs (AMD EPYC), summing to 4.9 min.", "r²SCAN DFPT permittivity and Born charges with their ground state (24 atoms, 32 k-points, further k-points of its own for the field's response): 20 s on 16 vCPUs (AMD EPYC).", "phono3py and FourPhonon, phonon Boltzmann transport with three-phonon scattering and randomly sampled four-phonon processes, after a fit of force constants to given forces (24 atoms, 243 three-phonon q-points): 6.3 min on 16 vCPUs (AMD EPYC).", "Together these used 4.3 vCPU-hours."]}}